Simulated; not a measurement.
{"material": "CoSi on O-terminated diamond(001)", "family": "contacts to diamond", "design": {"semiconductor": "diamond", "face": "(001)", "contact": "CoSi", "termination": "O"}, "name": "CoSi on O-terminated diamond(001)", "semiconductor": "diamond", "semiconductor_face": "(001)", "contact": "CoSi", "contact_structure": "FeSi type", "contact_space_group": "P2_13", "spin": "none, so any magnetic order is left out", "terminating_element": "O", "segregated_element": null, "method": "Periodic cells of alternating semiconductor and contact, each with two interfaces and its own orientation of the contact, which takes the strain. The learned potential PET-MAD chose each cell's endings and arrangement. Our DFT code then relaxed all but the semiconductor's middle in r²SCAN (PAW, 480 eV). A barrier joins r²SCAN's Fermi level to the bulk's HSE06 band edges through the electrostatic potential in that middle, with spin–orbit coupling in the valence edge. It and the interface energy are means of the cell's two interfaces. The interface energy is against the bulk semiconductor and the strained contact, whose strain energy is the learned potential's, at the chemical potentials given, which are in the middle of any range that is left free, and against the pure element for any added atoms. That with no reservoir has each cell at the potentials that favour it least, of those that the two crystals allow. A relaxation has settled once its forces are under 0.12 eV/Å and the next step promises under 0.03 eV, or once they are under 0.35 eV/Å and two steps have gained under 0.03 eV.", "check_against_measurements": {"summary": "This method failed its comparison with measurements on such contacts. Against published hole barriers of 38 contacts on bare or terminated diamond, it was 0.62 eV off (root mean square), and 0.31 eV too high on average. The difference between two contacts or terminations was 0.66 eV off, which ties with the 0.67 eV of predicting none. Compounds and interface energies are unchecked. That comparison came before terminated faces were made to keep their order, and a rerun of most of those cases was no better. The calculated gap is 5.30 eV, against a measured 5.47 (as quoted by Baumann and Nemanich, Journal of Applied Physics 83, 2072, 1998). So these values are this method's, and aren't known to be a real contact's.", "properties": {}}, "notes": ["with one cell, the barrier is that of the arrangement found, and another search could give a different one", "the interface energy includes the added atoms' binding, against their own gas or crystal, so it can be negative", "every interface is clean and at 0 K; the search lets the outer 3 to 4 Å of each crystal mix, which for a reactive metal can take up most or all of the contact, as that may be only 11 Å thick", "the search is short and can miss the lowest arrangement, and the barriers have no image lowering or band bending", "the k-mesh is shifted to leave out the zone's centre, so states at a band's very edge aren't sampled; a negative barrier means that the Fermi level lies in the band, and its size is rough", "VASP supplied the band edges' small steps from the k-mesh to the true extrema, and the spin–orbit shift", "each face has one terminating atom for each of its outer atoms, and the search favoured arrangements that keep that layer on it under the contact"], "electron_barrier_eV": 2.71, "hole_barrier_eV": 2.59, "hse06_band_gap_eV": 5.3, "interface_energy_J_per_m2": -0.7, "interface_energy_with_no_reservoir_J_per_m2": -0.57, "values_are": "means over the cells", "cells_without_a_result": 0, "barrier_standard_error_eV": 0.52, "barrier_standard_error_is": "from the 0.52 eV by which such a contact's cells usually scatter", "chemical_potentials_against_the_elements_eV": {"C": 0.0, "Co": -0.49, "Si": -0.49}, "cells": [{"contact_face": "(110)", "contact_strains_percent": [5.5, -0.5], "area_angstrom2": 57.1, "formula": "C189Co32O18Si34", "electron_barrier_eV": 2.71, "hole_barrier_eV": 2.59, "interface_energy_J_per_m2": -0.7, "rough_electron_barriers_at_the_semiconductors_upper_and_lower_faces_from_the_field_in_its_middle_eV": [2.78, 2.64], "k_mesh": [4, 4, 1], "largest_force_eV_per_angstrom": 0.15, "relaxation_settled": true, "thickest_mixed_layer_angstrom": 0.0, "contact_atoms": 66, "contact_atoms_over_3.6_angstrom_from_the_semiconductors": 55, "structure_from_the_learned_potential": {"lattice_angstrom": [[-7.553, 0.0, 0.0], [-2.518, -7.553, 0.0], [2.338, -0.844, 34.882]], "species": ["Si", "Si", "Co", "Si", "Si", "Co", "Co", "Co", "Co", "Co", "Co", "Co", "Si", "Si", "Si", "Si", "Si", "Si", "O", "O", "O", "O", "O", "O", "O", "O", "O", "C", "C", "C", "C", "C", "C", "C", "C", "C", "C", "C", "C", "C", "C", "C", "C", "C", "C", "C", "C", "C", "C", "C", "C", "C", "C", "C", "C", "C", "C", "C", "C", "C", "C", "C", "C", "C", "C", "C", "C", "C", "C", "C", "C", "C", "C", "C", "C", "C", "C", "C", "C", "C", "C", "C", "C", "C", "C", "C", "C", "C", "C", "C", "C", "C", "C", "C", "C", "C", "C", "C", "C", "C", "C", "C", "C", "C", "C", "C", "C", "C", "C", "C", "C", "C", "C", "C", "C", "C", "C", "C", "C", "C", "C", "C", "C", "C", "C", "C", "C", "C", "C", "C", "C", "C", "C", "C", "C", "C", "C", "C", "C", "C", "C", "C", "C", "C", "C", "C", "C", "C", "C", "C", "C", "C", "C", "C", "C", "C", "C", "C", "C", "C", "C", "C", "C", "C", "C", "C", "C", "C", "C", "C", "C", "C", "C", "C", "C", "C", "C", "C", "C", "C", "C", "C", "C", "C", "C", "C", "C", "C", "C", "C", "C", "C", "C", "C", "C", "C", "C", "C", "C", "C", "C", "C", "C", "C", "C", "C", "C", "C", "C", "C", "C", "C", "C", "C", "C", "C", "O", "O", "O", "O", "O", "O", "O", "O", "O", "Si", "Si", "Si", "Si", "Co", "Co", "Co", "Co", "Co", "Co", "Si", "Si", "Co", "Co", "Si", "Si", "Si", "Si", "Si", "Si", "Co", "Co", "Co", "Co", "Co", "Co", "Si", "Si", "Co", "Co", "Si", "Si", "Si", "Si", "Si", "Si", "Co", "Co", "Co", "Co", "Co", "Co", "Si", "Si", "Co", "Co", "Si", "Si"], "cartesian_positions_angstrom": [[-3.397, -0.69, -13.577], [-8.436, -4.574, -13.456], [-7.711, -6.909, -13.095], [-3.475, -5.348, -12.868], [-5.978, -1.617, -12.85], [-2.736, -3.152, -12.764], [-0.145, -0.074, -12.258], [-5.23, -3.699, -12.194], [-7.777, -2.888, -12.119], [-5.111, -6.681, -11.968], [-4.083, -1.188, -11.566], [-9.185, -5.308, -11.503], [-1.811, -1.416, -11.488], [-8.386, -7.383, -11.038], [-3.747, -3.287, -10.593], [-3.483, -6.241, -10.502], [-6.655, -3.91, -10.475], [-6.217, -7.09, -9.984], [-3.701, -4.706, -9.475], [-6.44, -5.379, -9.446], [-3.713, -2.367, -9.189], [-6.216, -3.178, -9.069], [-3.842, -6.886, -9.022], [-6.256, -1.01, -8.768], [-1.287, -1.489, -8.762], [-8.783, -3.83, -8.763], [-8.852, -6.226, -8.724], [-6.273, -2.351, -8.053], [-1.272, -0.196, -8.029], [-3.771, -4.543, -8.022], [-6.287, -7.15, -7.992], [-6.314, -5.522, -7.982], [-1.256, -2.601, -7.934], [-3.765, -2.904, -7.926], [-8.813, -5.02, -7.928], [-8.811, -7.476, -7.918], [-5.038, -5.028, -7.216], [-5.044, -7.552, -7.152], [-5.033, -2.516, -7.135], [-2.532, -4.986, -7.124], [-0.017, -0.009, -7.111], [-7.531, -2.515, -7.121], [-7.542, -5.081, -7.112], [-7.532, -7.487, -7.108], [-2.518, -2.589, -7.079], [-2.547, -1.272, -6.26], [-5.006, -1.246, -6.26], [-4.972, -6.285, -6.252], [-5.09, -3.783, -6.244], [-7.513, -3.79, -6.247], [-2.563, -6.282, -6.252], [-7.552, -1.261, -6.223], [-7.568, -6.288, -6.176], [-2.496, -3.79, -6.171], [-6.289, -1.258, -5.349], [-3.775, -1.261, -5.352], [-1.265, -1.26, -5.349], [-6.279, -6.289, -5.343], [-8.828, -6.288, -5.332], [-3.785, -3.783, -5.335], [-3.775, -6.284, -5.335], [-6.295, -3.786, -5.336], [-8.794, -3.785, -5.326], [-3.784, -2.517, -4.452], [-3.77, -0.002, -4.456], [-6.291, -2.518, -4.453], [-8.818, -7.554, -4.452], [-3.777, -7.555, -4.452], [-1.256, -2.517, -4.45], [-6.288, -5.04, -4.446], [-3.784, -5.032, -4.444], [-8.81, -5.035, -4.441], [-2.518, -5.036, -3.561], [-2.518, -2.518, -3.561], [-7.553, -5.036, -3.561], [-7.553, -2.518, -3.561], [-7.553, 0.0, -3.561], [-5.036, -5.036, -3.561], [-5.036, -2.518, -3.561], [-5.036, 0.0, -3.561], [-2.518, 0.0, -3.561], [-2.518, -3.777, -2.67], [-2.518, -1.259, -2.67], [-7.553, -3.777, -2.67], [-7.553, -1.259, -2.67], [-2.518, -6.294, -2.67], [-5.036, -3.777, -2.67], [-5.036, -1.259, -2.67], [-7.553, -6.294, -2.67], [-5.036, -6.294, -2.67], [-8.812, -6.294, -1.78], [-1.259, -3.777, -1.78], [-6.294, -6.294, -1.78], [-6.294, -3.777, -1.78], [-6.294, -1.259, -1.78], [-3.777, -6.294, -1.78], [-3.777, -3.777, -1.78], [-3.777, -1.259, -1.78], [-1.259, -1.259, -1.78], [-8.812, -5.036, -0.89], [-1.259, -2.518, -0.89], [-6.294, -5.036, -0.89], [-6.294, -2.518, -0.89], [-6.294, 0.0, -0.89], [-3.777, -5.036, -0.89], [-3.777, -2.518, -0.89], [-3.777, 0.0, -0.89], [-1.259, 0.0, -0.89], [-7.553, -7.553, 0.0], [-7.553, -5.036, 0.0], [-5.036, -7.553, 0.0], [-5.036, -5.036, 0.0], [-5.036, -2.518, 0.0], [-2.518, -7.553, 0.0], [-2.518, -5.036, 0.0], [-2.518, -2.518, 0.0], [-7.553, -2.518, 0.0], [-7.553, -6.294, 0.89], [-7.553, -3.777, 0.89], [-5.036, -6.294, 0.89], [-5.036, -3.777, 0.89], [-5.036, -1.259, 0.89], [-2.518, -6.294, 0.89], [-2.518, -3.777, 0.89], [-2.518, -1.259, 0.89], [-7.553, -1.259, 0.89], [-3.777, -1.259, 1.78], [-6.294, -6.294, 1.78], [-1.259, -1.259, 1.78], [-3.777, -6.294, 1.78], [-3.777, -3.777, 1.78], [-6.294, -1.259, 1.78], [-8.812, -6.294, 1.78], [-8.812, -3.777, 1.78], [-6.294, -3.777, 1.78], [-6.294, -7.553, 2.67], [-6.294, -5.036, 2.67], [-3.777, -7.553, 2.67], [-3.777, -5.036, 2.67], [-3.777, -2.518, 2.67], [-8.812, -7.553, 2.67], [-8.812, -5.036, 2.67], [-1.259, -2.518, 2.67], [-6.294, -2.518, 2.67], [-2.518, -2.518, 3.561], [-2.518, 0.0, 3.561], [-7.553, -2.518, 3.561], [-2.518, -7.553, 3.561], [-2.518, -5.036, 3.561], [-5.036, -2.518, 3.561], [-7.553, -7.553, 3.561], [-7.553, -5.036, 3.561], [-5.036, -5.036, 3.561], [-5.033, -3.778, 4.446], [-2.52, -1.258, 4.447], [-7.552, -1.259, 4.446], [-2.52, -3.779, 4.446], [-7.555, -3.778, 4.448], [-2.517, -6.294, 4.446], [-5.038, -6.294, 4.448], [-5.034, -1.257, 4.448], [-7.553, -6.294, 4.45], [-1.264, -3.781, 5.33], [-8.811, -6.292, 5.334], [-1.265, -1.261, 5.328], [-3.781, -3.776, 5.339], [-6.288, -1.264, 5.334], [-3.782, -6.294, 5.331], [-3.778, -1.254, 5.346], [-6.286, -3.785, 5.338], [-6.292, -6.292, 5.348], [-1.262, -2.521, 6.208], [-8.808, -7.554, 6.213], [-8.814, -5.035, 6.224], [-3.784, -7.554, 6.215], [-6.283, -2.532, 6.222], [-3.785, -5.034, 6.225], [-3.778, -2.507, 6.229], [-6.288, -5.045, 6.245], [-6.294, -7.545, 6.246], [-2.527, -7.558, 7.067], [-7.554, -2.538, 7.076], [-2.533, -5.026, 7.091], [-2.518, -2.494, 7.105], [-7.559, -5.053, 7.123], [-7.555, -7.549, 7.132], [-5.028, -2.516, 7.133], [-5.025, -5.044, 7.149], [-5.029, -7.548, 7.145], [-7.544, -1.288, 7.922], [-2.537, -6.3, 7.936], [-2.529, -3.727, 7.967], [-7.559, -3.803, 7.984], [-5.043, -1.241, 8.025], [-5.014, -3.796, 8.029], [-2.499, -1.246, 8.036], [-7.589, -6.296, 8.043], [-5.003, -6.296, 8.075], [-6.345, -1.254, 8.856], [-1.31, -3.78, 8.867], [-8.912, -6.3, 8.864], [-1.204, -1.278, 8.891], [-6.305, -3.776, 8.89], [-3.741, -3.773, 8.924], [-3.776, -1.25, 8.938], [-3.689, -6.299, 8.963], [-6.305, -6.275, 8.968], [-1.028, -2.54, 9.614], [-9.213, -5.039, 9.675], [-6.306, -2.504, 9.705], [-6.726, -0.015, 9.705], [-0.818, -0.049, 9.762], [-6.273, -5.0, 9.768], [-3.292, -5.008, 9.793], [-6.298, -7.538, 9.784], [-3.836, -2.511, 9.8], [-7.56, -2.556, 10.498], [-5.198, -2.467, 10.55], [-2.939, -2.544, 10.811], [-8.623, -5.032, 10.902], [-6.093, -4.973, 10.988], [-6.322, -7.545, 10.983], [-6.256, -0.07, 11.0], [-1.285, -0.177, 11.035], [-3.649, -4.916, 11.165], [-8.673, -6.31, 11.987], [-3.466, -3.486, 12.23], [-1.12, -0.46, 12.691], [-6.206, -4.391, 12.819], [-5.303, -2.33, 12.833], [-2.955, -5.754, 13.002], [-7.848, -2.639, 13.485], [-5.377, -6.475, 13.574], [-2.816, -1.826, 13.734], [-7.868, -5.571, 13.806], [-4.543, -0.353, 14.125], [-1.972, -4.024, 14.211], [-6.812, -0.259, 14.293], [-4.282, -4.089, 14.394], [-6.108, -2.479, 14.885], [-3.636, -6.32, 14.976], [-1.087, -1.584, 15.274], [-6.124, -5.374, 15.342], [-3.59, -2.436, 15.847], [-8.64, -6.232, 15.868], [-2.861, -0.202, 15.904], [-7.898, -3.972, 15.9], [-5.394, -0.84, 16.495], [-2.876, -4.628, 16.536], [-2.845, -7.484, 16.752], [-5.365, -3.672, 16.737], [-7.061, -2.213, 17.356], [-4.539, -5.99, 17.398], [-1.769, -2.21, 17.398], [-6.821, -5.972, 17.427], [-8.659, -4.433, 17.988], [-3.626, -0.654, 17.963], [-8.646, -7.253, 18.343], [-3.606, -3.497, 18.346], [-1.094, -0.545, 18.916], [-6.12, -4.334, 18.935], [-2.858, -5.87, 18.968], [-5.374, -2.078, 18.9], [-5.392, -6.506, 19.529], [-7.897, -2.767, 19.56], [-7.892, -5.58, 19.815], [-2.841, -1.819, 19.749], [-4.554, -0.333, 20.382], [-2.02, -4.096, 20.48], [-6.805, -0.299, 20.456], [-4.284, -4.094, 20.442], [-6.121, -2.54, 20.991], [-3.653, -6.269, 21.154]]}, "structure_relaxed_in_r2scan": {"lattice_angstrom": [[-7.553, 0.0, 0.0], [-2.518, -7.553, 0.0], [2.328, -0.954, 35.013]], "species": ["Si", "Si", "Co", "Si", "Si", "Co", "Co", "Co", "Co", "Co", "Co", "Co", "Si", "Si", "Si", "Si", "Si", "Si", "O", "O", "O", "O", "O", "O", "O", "O", "O", "C", "C", "C", "C", "C", "C", "C", "C", "C", "C", "C", "C", "C", "C", "C", "C", "C", "C", "C", "C", "C", "C", "C", "C", "C", "C", "C", "C", "C", "C", "C", "C", "C", "C", "C", "C", "C", "C", "C", "C", "C", "C", "C", "C", "C", "C", "C", "C", "C", "C", "C", "C", "C", "C", "C", "C", "C", "C", "C", "C", "C", "C", "C", "C", "C", "C", "C", "C", "C", "C", "C", "C", "C", "C", "C", "C", "C", "C", "C", "C", "C", "C", "C", "C", "C", "C", "C", "C", "C", "C", "C", "C", "C", "C", "C", "C", "C", "C", "C", "C", "C", "C", "C", "C", "C", "C", "C", "C", "C", "C", "C", "C", "C", "C", "C", "C", "C", "C", "C", "C", "C", "C", "C", "C", "C", "C", "C", "C", "C", "C", "C", "C", "C", "C", "C", "C", "C", "C", "C", "C", "C", "C", "C", "C", "C", "C", "C", "C", "C", "C", "C", "C", "C", "C", "C", "C", "C", "C", "C", "C", "C", "C", "C", "C", "C", "C", "C", "C", "C", "C", "C", "C", "C", "C", "C", "C", "C", "C", "C", "C", "C", "C", "C", "C", "C", "C", "C", "C", "C", "O", "O", "O", "O", "O", "O", "O", "O", "O", "Si", "Si", "Si", "Si", "Co", "Co", "Co", "Co", "Co", "Co", "Si", "Si", "Co", "Co", "Si", "Si", "Si", "Si", "Si", "Si", "Co", "Co", "Co", "Co", "Co", "Co", "Si", "Si", "Co", "Co", "Si", "Si", "Si", "Si", "Si", "Si", "Co", "Co", "Co", "Co", "Co", "Co", "Si", "Si", "Co", "Co", "Si", "Si"], "cartesian_positions_angstrom": [[-3.392, -0.636, -13.637], [-8.453, -4.528, -13.511], [-7.68, -6.849, -13.181], [-3.465, -5.31, -12.93], [-5.987, -1.548, -12.911], [-2.724, -3.129, -12.781], [-0.171, -0.015, -12.297], [-5.238, -3.638, -12.228], [-7.785, -2.869, -12.149], [-5.156, -6.578, -12.006], [-4.079, -1.112, -11.623], [-9.225, -5.185, -11.504], [-1.823, -1.358, -11.565], [-8.376, -7.242, -11.151], [-3.75, -3.223, -10.651], [-3.511, -6.219, -10.553], [-6.636, -3.89, -10.525], [-6.269, -7.067, -10.032], [-3.693, -4.694, -9.469], [-6.463, -5.374, -9.436], [-3.692, -2.348, -9.196], [-6.213, -3.193, -9.061], [-3.864, -6.889, -9.045], [-6.252, -1.024, -8.747], [-1.287, -1.487, -8.752], [-8.776, -3.837, -8.752], [-8.866, -6.234, -8.715], [-6.276, -2.344, -8.063], [-1.268, -0.189, -8.048], [-3.768, -4.538, -8.043], [-6.29, -7.146, -7.995], [-6.317, -5.52, -7.99], [-1.257, -2.602, -7.934], [-3.76, -2.894, -7.95], [-8.817, -5.028, -7.927], [-8.816, -7.476, -7.912], [-5.035, -5.027, -7.224], [-5.044, -7.555, -7.161], [-5.031, -2.51, -7.146], [-2.539, -4.983, -7.126], [-0.021, -0.007, -7.111], [-7.534, -2.518, -7.122], [-7.543, -5.082, -7.112], [-7.534, -7.485, -7.109], [-2.52, -2.584, -7.082], [-2.545, -1.27, -6.259], [-5.004, -1.241, -6.261], [-4.976, -6.289, -6.26], [-5.092, -3.777, -6.255], [-7.511, -3.789, -6.244], [-2.562, -6.279, -6.248], [-7.555, -1.262, -6.222], [-7.57, -6.288, -6.177], [-2.5, -3.786, -6.174], [-6.286, -1.256, -5.35], [-3.775, -1.258, -5.352], [-1.268, -1.259, -5.347], [-6.28, -6.284, -5.342], [-8.829, -6.286, -5.331], [-3.79, -3.786, -5.339], [-3.778, -6.286, -5.34], [-6.293, -3.783, -5.337], [-8.794, -3.785, -5.328], [-3.785, -2.518, -4.455], [-3.769, 0.002, -4.457], [-6.29, -2.516, -4.454], [-8.817, -7.552, -4.453], [-3.779, -7.552, -4.454], [-1.256, -2.518, -4.45], [-6.287, -5.036, -4.446], [-3.784, -5.034, -4.446], [-8.812, -5.035, -4.44], [-2.518, -5.036, -3.561], [-2.518, -2.518, -3.561], [-7.553, -5.036, -3.561], [-7.553, -2.518, -3.561], [-7.553, 0.0, -3.561], [-5.036, -5.036, -3.561], [-5.036, -2.518, -3.561], [-5.036, 0.0, -3.561], [-2.518, 0.0, -3.561], [-2.518, -3.777, -2.67], [-2.518, -1.259, -2.67], [-7.553, -3.777, -2.67], [-7.553, -1.259, -2.67], [-2.518, -6.294, -2.67], [-5.036, -3.777, -2.67], [-5.036, -1.259, -2.67], [-7.553, -6.294, -2.67], [-5.036, -6.294, -2.67], [-8.812, -6.294, -1.78], [-1.259, -3.777, -1.78], [-6.294, -6.294, -1.78], [-6.294, -3.777, -1.78], [-6.294, -1.259, -1.78], [-3.777, -6.294, -1.78], [-3.777, -3.777, -1.78], [-3.777, -1.259, -1.78], [-1.259, -1.259, -1.78], [-8.812, -5.036, -0.89], [-1.259, -2.518, -0.89], [-6.294, -5.036, -0.89], [-6.294, -2.518, -0.89], [-6.294, 0.0, -0.89], [-3.777, -5.036, -0.89], [-3.777, -2.518, -0.89], [-3.777, 0.0, -0.89], [-1.259, 0.0, -0.89], [-7.553, -7.553, 0.0], [-7.553, -5.036, 0.0], [-5.036, -7.553, 0.0], [-5.036, -5.036, 0.0], [-5.036, -2.518, 0.0], [-2.518, -7.553, 0.0], [-2.518, -5.036, 0.0], [-2.518, -2.518, 0.0], [-7.553, -2.518, 0.0], [-7.553, -6.294, 0.89], [-7.553, -3.777, 0.89], [-5.036, -6.294, 0.89], [-5.036, -3.777, 0.89], [-5.036, -1.259, 0.89], [-2.518, -6.294, 0.89], [-2.518, -3.777, 0.89], [-2.518, -1.259, 0.89], [-7.553, -1.259, 0.89], [-3.777, -1.259, 1.78], [-6.294, -6.294, 1.78], [-1.259, -1.259, 1.78], [-3.777, -6.294, 1.78], [-3.777, -3.777, 1.78], [-6.294, -1.259, 1.78], [-8.812, -6.294, 1.78], [-8.812, -3.777, 1.78], [-6.294, -3.777, 1.78], [-6.294, -7.553, 2.67], [-6.294, -5.036, 2.67], [-3.777, -7.553, 2.67], [-3.777, -5.036, 2.67], [-3.777, -2.518, 2.67], [-8.812, -7.553, 2.67], [-8.812, -5.036, 2.67], [-1.259, -2.518, 2.67], [-6.294, -2.518, 2.67], [-2.518, -2.518, 3.561], [-2.518, 0.0, 3.561], [-7.553, -2.518, 3.561], [-2.518, -7.553, 3.561], [-2.518, -5.036, 3.561], [-5.036, -2.518, 3.561], [-7.553, -7.553, 3.561], [-7.553, -5.036, 3.561], [-5.036, -5.036, 3.561], [-5.035, -3.778, 4.45], [-2.52, -1.257, 4.451], [-7.551, -1.258, 4.45], [-2.518, -3.778, 4.45], [-7.55, -3.778, 4.451], [-2.518, -6.295, 4.449], [-5.037, -6.294, 4.451], [-5.032, -1.257, 4.452], [-7.55, -6.294, 4.452], [-1.26, -3.778, 5.335], [-8.81, -6.293, 5.336], [-1.263, -1.258, 5.335], [-3.78, -3.771, 5.341], [-6.287, -1.261, 5.34], [-3.782, -6.292, 5.338], [-3.776, -1.251, 5.352], [-6.286, -3.784, 5.345], [-6.29, -6.296, 5.352], [-1.26, -2.518, 6.216], [-8.808, -7.55, 6.223], [-8.815, -5.035, 6.226], [-3.784, -7.551, 6.224], [-6.284, -2.53, 6.229], [-3.781, -5.03, 6.228], [-3.775, -2.506, 6.236], [-6.289, -5.048, 6.246], [-6.289, -7.544, 6.256], [-2.525, -7.553, 7.077], [-7.554, -2.537, 7.088], [-2.529, -5.019, 7.101], [-2.514, -2.495, 7.118], [-7.558, -5.053, 7.125], [-7.554, -7.546, 7.139], [-5.026, -2.518, 7.139], [-5.022, -5.043, 7.146], [-5.026, -7.545, 7.162], [-7.548, -1.28, 7.928], [-2.534, -6.293, 7.948], [-2.522, -3.723, 7.989], [-7.563, -3.81, 7.993], [-5.042, -1.24, 8.028], [-5.014, -3.796, 8.03], [-2.498, -1.252, 8.05], [-7.582, -6.295, 8.049], [-5.003, -6.287, 8.08], [-6.346, -1.248, 8.859], [-1.291, -3.775, 8.889], [-8.905, -6.298, 8.882], [-1.192, -1.279, 8.897], [-6.3, -3.782, 8.887], [-3.745, -3.768, 8.941], [-3.778, -1.255, 8.949], [-3.695, -6.296, 8.971], [-6.302, -6.276, 8.965], [-1.054, -2.535, 9.666], [-9.209, -5.038, 9.706], [-6.324, -2.507, 9.708], [-6.715, -0.012, 9.719], [-0.817, -0.048, 9.774], [-6.269, -5.0, 9.771], [-3.316, -5.001, 9.808], [-6.299, -7.544, 9.797], [-3.878, -2.511, 9.84], [-7.516, -2.56, 10.506], [-5.2, -2.472, 10.528], [-3.014, -2.531, 10.886], [-8.669, -5.043, 10.944], [-6.133, -4.973, 10.998], [-6.333, -7.547, 10.99], [-6.246, -0.066, 11.002], [-1.267, -0.154, 11.049], [-3.675, -4.929, 11.161], [-8.714, -6.332, 12.043], [-3.516, -3.508, 12.256], [-1.114, -0.534, 12.71], [-6.21, -4.453, 12.829], [-5.363, -2.374, 12.98], [-2.966, -5.845, 13.118], [-7.862, -2.644, 13.561], [-5.371, -6.474, 13.659], [-2.824, -1.888, 13.785], [-7.868, -5.611, 13.847], [-4.518, -0.398, 14.223], [-1.972, -4.07, 14.286], [-6.79, -0.338, 14.339], [-4.276, -4.144, 14.412], [-6.139, -2.55, 15.004], [-3.643, -6.391, 15.083], [-1.104, -1.639, 15.369], [-6.147, -5.441, 15.435], [-3.611, -2.484, 15.923], [-8.657, -6.283, 15.94], [-2.874, -0.26, 15.977], [-7.916, -4.025, 15.961], [-5.424, -0.899, 16.558], [-2.909, -4.681, 16.589], [-2.847, -7.556, 16.838], [-5.37, -3.756, 16.807], [-7.071, -2.275, 17.447], [-4.555, -6.048, 17.485], [-1.783, -2.283, 17.479], [-6.846, -6.045, 17.512], [-8.678, -4.497, 18.052], [-3.647, -0.718, 18.032], [-8.66, -7.312, 18.428], [-3.619, -3.565, 18.432], [-1.11, -0.602, 19.0], [-6.135, -4.388, 19.011], [-2.873, -5.906, 19.046], [-5.383, -2.125, 18.975], [-5.418, -6.572, 19.608], [-7.902, -2.838, 19.637], [-7.904, -5.635, 19.889], [-2.855, -1.89, 19.82], [-4.568, -0.4, 20.456], [-2.023, -4.137, 20.557], [-6.819, -0.353, 20.555], [-4.3, -4.152, 20.558], [-6.126, -2.606, 21.061], [-3.664, -6.327, 21.209]]}}], "notes_on_the_results": {"notes": ["the search could add or remove atoms at the chemical potentials given, as if from a reservoir, and the interface energy includes what that gained; had the two crystals been their only source, with pure elements left over, the same cells would give −0.57 J/m², or less if those elements reacted in turn"]}, "run_times": ["structure search with the learned potential PET-MAD (273 atoms): 2,119 s on 16 vCPUs (AMD EPYC).", "r²SCAN relaxation in our DFT code (273 atoms): 590 s on 16 vCPUs (AMD EPYC).", "r²SCAN single point in our DFT code (273 atoms): 1,670 s on 16 vCPUs (AMD EPYC)."]}